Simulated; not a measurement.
{"formula": "Ba3Sr3Sb2As4", "space_group": "P-62m", "property": "effective masses", "method": {"name": "r²SCAN+rVV10 without spin–orbit coupling or phonons, as the bare bands' conductivity masses, averaged over each edge's carriers at 300 K", "program": "The DFT code and BoltzTraP2 26.3.1", "known_error": "In our tests against HSE06 with spin–orbit coupling, r²SCAN's mean masses were 8% off for the electrons of 12 semiconductors and 13% off for the holes of nine, which were mostly too light."}, "notes": ["A carrier's mass is the harmonic mean over directions.", "The distance to the next band is the least at one k-point, among the states within 0.1 eV of the edge.", "Spin–orbit coupling on its heavy atoms can change the masses markedly.", "Spin–orbit coupling splits a degenerate valence top, and can make the holes' density-of-states mass lighter.", "The remaining notes are on the crystal's structure and ground state.", "With spin–orbit coupling a gap in r²SCAN+rVV10 is usually too narrow, so it needn't be nearer the real one than the gap without."], "caution": "The crystal's structure or ground state is in some doubt; see the notes after the results.", "values": {"electron_mass_mₑ": 0.32, "electron_masses_by_direction_mₑ": {"in the ab plane": 1.1, "along c": 0.13}, "electron_density_of_states_mass_mₑ": 0.51, "effective_density_of_conduction_states_at_300_K_per_cm3": 9.1e+18, "conduction_bottom_at": "A", "distance_to_the_next_conduction_band_eV": 0.16, "hole_mass_mₑ": 0.72, "hole_masses_by_direction_mₑ": {"in the ab plane": 0.97, "along c": 0.47}, "hole_density_of_states_mass_mₑ": 1.1, "effective_density_of_valence_states_at_300_K_per_cm3": 3e+19, "valence_top_at": "Γ", "distance_to_the_next_valence_band_eV": 0.0}, "structure": {"cell": {"a": 8.626, "c": 6.579}, "sites": [["Ba", "3f", 0.3696, 0, 0], ["Sr", "3g", 0.6729, 0, 0.5], ["Sb", "2e", 0, 0, 0.2187], ["As", "4h", "1/3", "2/3", 0.307]], "relaxed_in": "r²SCAN+rVV10", "starting_structure": "a calculated one from the Open Quantum Materials Database"}, "ground_state": {"method": "r²SCAN+rVV10", "program": "dft", "energy_above_hull_meV_per_atom": 14, "magnetic_order": "none"}, "notes_on_the_results": {"notes": ["Two bands meet at the valence top, to within 5 meV.", "The remaining notes are on the crystal's structure and ground state.", "In r²SCAN+rVV10, a gap as narrow as this crystal's is often half the real one, or less."]}, "run_times": {"this_property": ["r²SCAN+rVV10 single point with band energies (12 atoms, 80 k-points, bands at 20 k-points): 26 s on 4 vCPUs (AMD EPYC).", "r²SCAN+rVV10 single point with band energies, 5 runs (12 atoms, 80 k-points): from 23 s (bands at 155 k-points) to 42 s (bands at 320 k-points) on 16 vCPUs (AMD EPYC), summing to 2.6 min.", "BoltzTraP2, band interpolation and Boltzmann transport (12 atoms, 6 bands, 489 irreducible k-points): 12 s on 4 vCPUs (AMD EPYC).", "Together these used 45 vCPU-minutes."]}}